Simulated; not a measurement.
{"fragment": "CHC(O)CO", "formula": "C3HO2", "face": "Ir(100)", "about": "Part of a network of reactions for the thermal atomic layer deposition of Ir on itself. The slab was cut from the crystal at rev-vdW-DF2's lattice (a = 3.859 Å), and is 7.7 Å thick, with its lowest 60% of atoms held. In rev-vdW-DF2 its surface energy is 22% above that of the lowest face that was tried, (111). In rev-vdW-DF2's tests of this slab with Cl, CO and an adatom, a finer k-mesh than the energies' moved an energy of adsorption by up to 0.009 eV (0.5%), a wider cell (where the site was the same) by 0.02 eV (0.9%), and more held layers by 0.06 eV (3.3%), where the percentages are of those energies' mean size. This face is as it was cut. A real clean Ir(100) takes on a denser, nearly hexagonal top layer, which many adsorbates undo, and which wasn't calculated.", "method": "Plane-wave PAW DFT. rev-vdW-DF2 made the structures and vibrations, from starts that learned potentials proposed, and r²SCAN+rVV10, optB88-vdW and RPBE are single points on those structures. optB88-vdW is close kin to rev-vdW-DF2, so their agreement shows little, and RPBE has no dispersion, so it binds large fragments too weakly. A star marks what is adsorbed. Each fragment is alone in its cell on a clean face, where a film that grows is crowded and rough. Energies are electronic, with no zero-point energy unless they say so. The slab is Ir80, with its lowest 48 atoms held, in a cell of 1.19 nm² by 25 Å, with a dipole correction. Its k-mesh is 2×2 shifted for structures and 3×3 shifted for energies, which are extrapolated from a Gaussian smearing of 0.2 eV. Each energy had a search for lower electronic states. rev-vdW-DF2's also tested for a magnet, and the other methods have spin only where it found one. Free molecules and solids were relaxed in rev-vdW-DF2 too, in cells and meshes of their own, and each method has one cutoff for them and the slab. Atoms count as bonded within 1.22 times the sum of their covalent radii plus 0.1 Å, and hollows of different stacking aren't told apart. Wavenumbers are with the slab held still, so by the reduced mass the stretch of a bond to one of its atoms is too low, by up to about half where that atom is much the lighter.", "search": "The learned potential PET-MAD relaxed 112 starts, which were made by docking it at random sites. It then tried 96 changes to the lowest. Another learned potential relaxed 144 more starts. DFT relaxed 5 of the proposed structures.", "known_errors": ["Against 9 binding energies of H, O and small molecules on Ru, Rh and Ir, derived from measurements, the mean absolute error was 0.33 eV (29% of the mean size) in rev-vdW-DF2, 0.49 (43%) in r²SCAN+rVV10, 0.33 (29%) in optB88-vdW and 0.29 (25%) in RPBE. In rev-vdW-DF2, all of them were too strong. RPBE's error is mostly that of NH₃ and two alkanes, which it binds too weakly or not at all. In rev-vdW-DF2, 7 differences between them of over 0.2 eV (0.61 on average) were 25% off, and 100% had the right sign. So rev-vdW-DF2 missed our pass mark (0.2 eV and 25%, with differences under 50% off and 85% right in sign). Trends between faces are barely tested. No measured case had a halogen, a precursor or a large ligand, or was on Mo or a compound.", "A random 75 early fragments were searched again, about three times as hard and from another seed. In rev-vdW-DF2 that found a state over 0.1 eV lower (3% of a mean formation energy) in 6 of them, by at most 0.8 eV. The larger ones among them had had about 50 to 65 starts on PET-MAD, where later ones have 112."], "first_starts_that_became_something_else_on_PET-MAD": {"CC(O)CO* + H*": 2, "OCCHCO*": 2, "CHCO* + CO*": 1, "cyclo[C(O)C(O)CH]*": 1}, "formation_energy_eV": {"reaction": "3 CH4(g) + 2 H2O(g) → CHC(O)CO* + 7.5 H2(g)", "rev-vdW-DF2": 3.88, "r²SCAN+rVV10": 4.27, "optB88-vdW": 3.85, "RPBE": 5.28, "range": "1.43 eV, 33% of their mean size (0.42 eV without RPBE)", "signs": "agree"}, "in_rev-vdW-DF2": {"bonded": "C to 2 Ir (×2); O to 1 Ir; C to 1 Ir", "bonds_to_the_slab_Å": {"C1–Ir(s)": [2.08, 2.08], "C3–Ir(s)": [2.4, 2.5], "O4–Ir(s)": [2.08], "C5–Ir(s)": [1.99]}, "own_bonds_Å": {"C1–H2": 1.1, "C1–C3": 1.49, "C3–O4": 1.3, "C3–C5": 1.54, "C5–O6": 1.19}, "bader_charge_e": -0.6, "bader_charges_e": {"C1": -0.25, "H2": 0.09, "C3": 0.67, "O4": -0.98, "C5": 0.91, "O6": -1.03}, "work_function_eV": {"clean": 5.81, "with_it": 5.91}, "d_band_centre_of_the_bonded_atoms_when_clean_eV": -2.02, "largest_move_of_a_slab_atom_Å": 0.13, "wavenumbers_cm-1": "71 132 182 257 316 343 404 479 535 580 634 670 716 973 1073 1273 1753 2971", "poses_and_their_eV_above_it_on_the_structures_mesh": [["C to 2 Ir (×2); O to 1 Ir; C to 1 Ir", 0.0], ["C to 2 Ir (×2)", 0.1], ["C to 2 Ir (×2); O to 1 Ir", 0.13]], "structure_Å": "C1 0.00 0.00 1.57; H2 0.00 -0.65 2.46; C3 -0.04 1.46 1.87; O4 -1.12 2.13 2.15; C5 1.31 2.16 2.07; O6 1.91 2.44 3.06; Ir(s) -1.34 -0.47 0.05; Ir(s) 1.38 -0.44 0.08; Ir(s) -1.40 2.33 0.10; Ir(s) 1.47 2.33 0.09"}, "run_times": ["a search for a fragment's poses with the learned potential PET-MAD (86 atoms): 683 s on 16 vCPUs (AMD EPYC).", "relaxations with a learned potential, and not DFT (86 atoms): 11 s on one shared H100.", "rev-vdW-DF2 relaxation of a slab, 6 runs (80 to 86 atoms): 58 to 292 s each on 16 vCPUs (AMD EPYC, Intel Xeon).", "rev-vdW-DF2 single point on a slab, with a search for lower electronic states, 4 runs (80 to 86 atoms): 29 to 939 s each on 16 vCPUs (AMD EPYC, Intel Xeon).", "r²SCAN+rVV10 single point on a slab, with a search for lower electronic states, 2 runs (80 to 86 atoms): 193 to 368 s each on 16 vCPUs (AMD EPYC, Intel Xeon).", "optB88-vdW single point on a slab, with a search for lower electronic states, 2 runs (80 to 86 atoms): 49 to 121 s each on 16 vCPUs (AMD EPYC, Intel Xeon).", "RPBE single point on a slab, with a search for lower electronic states, 2 runs (80 to 86 atoms): 56 to 156 s each on 16 vCPUs (AMD EPYC, Intel Xeon).", "rev-vdW-DF2 force constants of an adsorbate by finite differences in the DFT code (86 atoms): 1,063 s on 16 vCPUs (Intel Xeon)."]}